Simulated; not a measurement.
{"formula": "PrRu2P2", "space_group": "I4/mmm", "property": "surface energy and work function", "of": {"face": "(1 0 3)", "termination": "Ru, with P at 0.47 Å beneath it as cut"}, "method": {"name": "r²SCAN on a slab", "program": "our DFT code", "known_error": "In our r²SCAN tests, work functions were 0.2 eV too low on average and up to 0.7 (37 faces of 16 crystals), and five elements' mean surface energies within 21% of measurement; compounds' are untested."}, "notes": ["The surface stress is rough: in our test on one face of a metal, it went from 0.8 to 1.9 N/m with the mesh and the thickness.", "The cut breaks 18.5 Pr–Ru (3.34 Å), 12.3 Pr–P (3.22 Å), 6.2 Ru–P (2.32 Å) and 6.2 Ru–Ru (2.85 Å) bonds per nm², for the two new faces together.", "The slab is bare and stoichiometric. A learned potential (PET-OMat) chose its cut and starting positions, from which r²SCAN relaxed it. A reconstruction may have been missed, and no other thickness was tried.", "The remaining notes are on the crystal's structure and ground state.", "Pr is calculated as trivalent, with its 4f electrons held in the core, so their moment and levels are left out. Its PAW file is pslibrary's, regenerated with an added f projector that was set by agreement with VASP."], "values": {"surface_energy_J_per_m2": 1.39, "work_function_eV": 4.04, "tensile_surface_stress_averaged_over_directions_N_per_m": 1.6, "outer_atoms_move_out_from_slab_middle_A": {"Ru": -0.2}}, "structure": {"cell": {"a": 4.025, "c": 10.658}, "sites": [["Pr", "2a", 0, 0, 0], ["Ru", "4d", 0, 0.5, 0.25], ["P", "4e", 0, 0, 0.3582]], "relaxed_in": "r²SCAN", "starting_structure": "a calculated one from the Materials Project", "slab": {"atoms": 30, "thickness_A": 16.0, "surface_cell": {"a": 4.03, "b": 8.3, "gamma": 104.0}}}, "ground_state": {"method": "r²SCAN", "program": "our DFT code", "energy_above_hull_meV_per_atom": 0, "magnetic_order_without_4f_moments": "none"}, "run_times": {"this_property": ["The learned potential PET-OMat, first guess at the structure, which DFT may not use (5 atoms): 10 s on 4 vCPUs (Intel Xeon).", "The learned potential PET-OMat, screening and relaxations of candidate slabs, 3 runs (at most 112 atoms): from 32 s (1 face) to 90 s (12 faces) on 16 vCPUs, summing to 2.6 min.", "Our DFT code, r²SCAN relaxation in a fixed cell, 4 runs (cell with vacuum): from 57 s (15 atoms, 81 k-points, 5 steps) to 1.7 min (30 atoms, 45 k-points, 10 steps) on 16 vCPUs (Intel Xeon), summing to 4.9 min.", "Our DFT code, r²SCAN single point, 4 runs: from 42 s (5 atoms, 2,548 k-points) to 69 s (5 atoms, 2,450 k-points) on 4 vCPUs (Intel Xeon), summing to 3.9 min.", "Our DFT code, r²SCAN single point, 4 runs: from 30 s (20 atoms, 196 k-points, cell with vacuum) to 1.7 min (30 atoms, 98 k-points, cell with vacuum) on 16 vCPUs, summing to 4.7 min.", "Together these used 3.5 vCPU-hours.", "These runs were for 4 cuts of its faces together."]}}